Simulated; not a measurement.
{"formula": "Li2BaPtCl8", "space_group": "P-1", "property": "band gap", "method": {"name": "HSE06, without phonons or spin–orbit coupling, but for the values that name the coupling", "program": "dft", "known_error": "We have no test on such crystals, and in our tests on nine compounds of Pd, Pt or Ir without moments, none an oxide, fluoride or chloride, HSE06 missed the measured gap by 0.3 eV on average, either way."}, "notes": ["If this gap lies between the filled and the empty d levels of Pt, excitations within that shell can absorb light far below it.", "The change that spin–orbit coupling makes to the gap is from HSE06 made self-consistent with it."], "values": {"band_gap_eV": 2.69, "gap_type": "direct", "valence_top_at": "Γ", "conduction_bottom_at": "Γ", "least_direct_gap_eV": 2.69, "band_gap_with_spin_orbit_eV": 2.74, "least_direct_gap_with_spin_orbit_eV": 2.74}, "structure": {"cell": {"a": 5.963, "b": 6.527, "c": 7.775, "alpha": 72.35, "beta": 84.08, "gamma": 87.48}, "sites": [["Li", "2i", 0.4839, 0.5178, 0.7932], ["Ba", "1a", 0, 0, 0], ["Pt", "1g", 0, 0.5, 0.5], ["Cl", "2i", 0.0565, 0.5167, 0.7879], ["Cl", "2i", 0.1848, 0.8266, 0.3751], ["Cl", "2i", 0.3295, 0.2963, 0.5016], ["Cl", "2i", 0.484, 0.777, 0.9453]], "relaxed_in": "r²SCAN+rVV10", "starting_structure": "a calculated one from the Alexandria database"}, "ground_state": {"method": "r²SCAN+rVV10", "program": "dft", "energy_above_hull_meV_per_atom": 75, "band_gap_eV": 1.67, "band_gap_with_spin_orbit_eV": 1.7, "magnetic_order": "none"}, "run_times": {"this_property": ["HSE06 single point with band energies, 2 runs (12 atoms): 12 s (18 k-points, bands at 1 k-point) and 13 s (36 k-points, bands at 7 k-points) on 16 vCPUs.", "HSE06+SOC single point with band energies (12 atoms, 18 k-points, bands at 1 k-point): 32 s on 16 vCPUs (AMD EPYC).", "Together these used 15 vCPU-minutes."]}}